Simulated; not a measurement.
{"formula": "Rb2NpBr4Cl2", "space_group": "C2/m", "property": "magnetic ground state among collinear orders", "method": {"name": "r²SCAN+rVV10", "program": "dft", "known_error": "On compounds of Ce, Yb and the actinides in our tests, it told rightly whether a magnet has a net moment or is an antiferromagnet in 29 of 41, and gave moments to 30 of 43 that have no magnetic order."}, "notes": ["The moments are spins alone, and a site's is that within a sphere whose radius is about 0.4 of its atom's shortest bond.", "The values with spin–orbit coupling rest on a further run, with no atom moved and the spins started along c. All the others leave it out. A small change in an actinide's spin doesn't show that the coupling matters little.", "A partly filled 5f shell has several states in r²SCAN, and a calculation can end in one that is up to 0.1 eV per atom above the lowest, with another gap and another ranking of the magnetic orders.", "The moments on neptunium are the spins alone, without the orbital moment, which opposes the spin and is usually as large or larger. The real moments on neptunium, and their order, may be quite different, or they may vanish.", "r²SCAN puts the filled 5f levels of neptunium too high and the empty ones too low, so the real gap may be much wider than r²SCAN's, as it was by 1.5 to 2 eV in our tests of three dioxides."], "caution": "Some of these results are doubtful; see the notes after them.", "structure": {"cell": {"a": 12.667, "b": 7.655, "c": 6.181, "beta": 95.49}, "sites": [["Rb", "4i", 0.3395, 0, 0.7224], ["Np", "2a", 0, 0, 0], ["Br", "8j", 0.099, 0.2593, 0.7816], ["Cl", "4i", 0.159, 0, 0.2925]], "relaxed_in": "r²SCAN+rVV10", "starting_structure": "a calculated one from the Alexandria database"}, "values": {"magnetic_order": "ferromagnetic", "kind_of_order_is_decided_in_this_method": false, "net_moment_μB_per_formula_unit": 3.0, "magnetisation_T": 0.12, "site_moments_μB": {"Np": 2.87}, "with_spin_orbit": {"sizes_of_spin_moments_μB": {"Np": 2.72}, "net_spin_moment_μB_per_formula_unit": 2.88}, "without_it_on_the_same_k_points": {"sizes_of_spin_moments_μB": {"Np": 2.87}, "net_spin_moment_μB_per_formula_unit": 3.0}, "list_of_orders": [{"order": "spins opposed in all of the Np–Np pairs at 6.18 Å and none at 7.40 Å", "energy_meV_per_magnetic_atom": -183}, {"order": "spins opposed in all of the Np–Np pairs at 6.18 Å and half at 7.40 Å", "energy_meV_per_magnetic_atom": -0.5}, {"order": "spins opposed in none of the Np–Np pairs at 6.18 Å and half at 7.40 Å", "energy_meV_per_magnetic_atom": -0.3}, {"order": "spins opposed in all of the Np–Np pairs at 6.18 Å and all at 7.40 Å", "energy_meV_per_magnetic_atom": -0.1}, {"order": "parallel spins", "energy_meV_per_magnetic_atom": 0}]}, "ground_state": {"method": "r²SCAN+rVV10", "program": "dft", "energy_above_hull_meV_per_atom": 4}, "notes_on_the_results": {"notes": ["By their coarse meshes of k-points, the list's energies can be several meV off.", "The magnetic order is undecided, since the lowest states are too close to rank with confidence. One of them has opposed spins and no net moment, and the values are for another.", "No state is clearly lower than this one, of those found from 11 collinear starts. The list's distances and energies, per Np, are from rougher runs with fewer k-points, on the structure relaxed from parallel spins. With the full k-points, and relaxed only where that promised a gain, the best other state lies 0.1 meV per Np lower. That is so slight that parallel spins are shown by convention. The list leaves out further states, from +0.1 up.", "The rougher runs and the final ones disagree by far more than their k-points explain, so they probably reached different fillings of the orbitals. So the differences from parallel spins in the list aren't couplings of the spins, and the order is in doubt."]}}